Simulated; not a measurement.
{"formula": "Cs3ThF7", "space_group": "Cm", "property": "Bader charges", "method": {"name": "r²SCAN, with Bader's analysis of the density", "program": "our DFT code", "known_error": "In our tests on over 100 crystals, our DFT code's and VASP's mean charges of an element differed by 0.01 e in the median, and by about 0.3 e at most, in perchlorates, where our DFT code's match a calculation with all the electrons."}, "notes": ["A Bader charge is not an oxidation state: in a salt it's usually smaller, and in an alloy it also counts how the atoms share the space.", "Our own script averages the atoms' charges, and gives any maximum of the density on a bond between two like atoms of a non-metal or metalloid to those atoms.", "The values leave out spin–orbit coupling.", "The remaining notes are on the crystal's structure and ground state.", "The gap of a halide in r²SCAN is typically 25 to 35% too narrow, by our tests.", "With spin–orbit coupling a gap in r²SCAN is usually too narrow, so it needn't be nearer the real one than the gap without."], "values": {"mean_charges_e": {"Cs": 0.92, "Th": 2.99, "F": -0.82}, "mean_basin_volumes_Å3": {"Cs": 36.7, "Th": 18.0, "F": 17.7}}, "structure": {"cell": {"a": 9.493, "b": 9.069, "c": 7.765, "beta": 124.23}, "sites": [["Cs", "2a", 0, 0, 0], ["Cs", "4b", 0.0022, 0.2627, 0.5067], ["Th", "2a", 0.4566, 0, 0.9739], ["F", "2a", 0.1615, 0, 0.7665], ["F", "2a", 0.3694, 0, 0.1963], ["F", "2a", 0.6287, 0, 0.8538], ["F", "4b", 0.1292, 0.3252, 0.213], ["F", "4b", 0.3748, 0.2107, 0.7756]], "relaxed_in": "r²SCAN", "starting_structure": "a calculated one from the Alexandria database"}, "ground_state": {"method": "r²SCAN", "program": "our DFT code", "energy_above_hull_meV_per_atom": 17, "magnetic_order": "none"}, "notes_on_the_results": {"notes": ["The basins leave out 9% of the cell, where the density is under 0.001 electrons per bohr³."]}, "run_times": {"this_property": ["Our DFT code, r²SCAN single point with Bader charges (11 atoms, 147 k-points): 39 s on 4 vCPUs (Intel Xeon)."]}}